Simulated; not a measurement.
{"formula": "K3Y3RhO8", "space_group": "R-3m", "property": "Bader charges", "method": {"name": "r²SCAN, with Bader's analysis of the density", "program": "our DFT code", "known_error": "In our tests on over 100 crystals, our DFT code's and VASP's mean charges of an element differed by 0.01 e in the median, and by about 0.3 e at most, in perchlorates, where our DFT code's match a calculation with all the electrons."}, "notes": ["Sites are numbered by element in the order of the structure's list, and are given only where an element's atoms differ by 0.05 e or more.", "A Bader charge is not an oxidation state: in a salt it's usually smaller, and in an alloy it also counts how the atoms share the space.", "Our own script averages the atoms' charges, and gives any maximum of the density on a bond between two like atoms of a non-metal or metalloid to those atoms.", "The remaining notes are on the crystal's structure and ground state.", "r²SCAN can choose the wrong magnetic order, or give one to a crystal that really has none."], "caution": "The crystal's structure or ground state is in some doubt; see the notes after the results.", "values": {"mean_charges_e": {"K": 0.83, "Y": 2.18, "Rh": 1.53, "O": -1.32}, "charges_of_unlike_sites_e": {"O1": -1.47, "O2": -1.27}, "mean_basin_volumes_Å3": {"K": 19.0, "Y": 12.8, "Rh": 12.0, "O": 16.0}}, "structure": {"cell": {"a": 6.708, "c": 18.616}, "sites": [["K", "9d", 0.5, 0, 0.5], ["Y", "9e", 0.5, 0, 0], ["Rh", "3a", 0, 0, 0], ["O", "6c", 0, 0, 0.2723], ["O", "18h", 0.1525, 0.8475, 0.0582]], "relaxed_in": "r²SCAN", "starting_structure": "a calculated one from the Alexandria database"}, "ground_state": {"method": "r²SCAN", "program": "our DFT code", "energy_above_hull_meV_per_atom": 60, "magnetic_order": "antiferromagnetic", "kind_of_order_is_decided_in_this_method": false}, "notes_on_the_results": {"notes": ["The basins leave out 3% of the cell, where the density is under 0.001 electrons per bohr³.", "The remaining notes are on the crystal's structure and ground state.", "The magnetic order is undecided, since the lowest states are too close to rank with confidence.", "In its magnetic order, a distortion strains the crystal by up to 0.5% and shifts atoms by up to 0.05 Å, which is averaged out in the structure that is given.", "Without a U, the gap in r²SCAN of a compound with moments on an open d shell can be several times too narrow.", "The ground state leaves out spin–orbit coupling, which is strong on Rh, and can change or remove the moments, and with them the order and any gap."]}, "run_times": {"this_property": ["Our DFT code, r²SCAN single point with Bader charges (30 atoms, 100 k-points, spin-polarised): 38 s on 16 vCPUs (Intel Xeon)."]}}